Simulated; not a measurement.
{"material": "amorphous Zr₆₆Mg₂₄Hf₁₀ oxide", "family": "amorphous high-κ oxides", "design": {"base": "Zr", "second": "Hf", "second_percent": 10, "third": "Mg", "third_percent": 24, "fourth": null, "fourth_percent": 0, "nitrogen": 0}, "nominal_atomic_percent": {"Hf": 3.62, "Mg": 8.7, "O": 63.77, "Zr": 23.91}, "method": "One cell of this glass, which learned potentials quenched from the melt and DFT then relaxed. One cell's values scatter about the glass's. Springs kept the hot anions from pairing. So fast a quench leaves more disorder than a real glass has, and the composition may really crystallise or unmix. VASP then calculated the cells in r²SCAN+rVV10 at one k-point, without spin. A cell counts as relaxed if no force is over 0.15 eV/Å. A learned potential proposes how the ions follow a strain or a field, and directions in which it slides are pinned. That can leave one cell's modulus a fifth too high. The moduli are Voigt's averages, an upper bound. Neighbours are counted within 1.32 times the cation's usual distance to its three nearest anions, and their means are over the cations. The mean bond length averages each kind of bond's median. The formation energy is from the elements' crystals and molecules, whose runs had their own cutoff and k-meshes, with no correction. The electrons' responses are plain r²SCAN's. The spectrum is of independent electrons on a finer mesh, with the empty bands raised by HSE06's shift. Tauc's line is fitted where α is 30,000 to 200,000 per cm, and no gap is given where it ends well below the cells' lowest transitions. The index is at 633 nm, from ε∞ in a finite field, with that spectrum's dispersion.", "check_against_measurements": {"summary": "Against measurements on dense films and bulk glasses of oxides and oxynitrides, this method's mean error, and its root-mean-square error in a change, were: density 1% low and 5% (45 cases); Young's modulus 18% low and 21% (29 cases); index 1% high and 3% (34 cases); dielectric constant κ 3% low and 37% (76 cases); Tauc gap 13% low and 23% (31 cases, and 1 with no value). Over amorphous materials of all sorts, they were 1% high and 2% for 50 bond lengths, and 1% high and 13% for 53 coordination numbers. No formation energy or thermal conductivity was compared.", "properties": {"density": {"bar": "met", "least_change_taken_as_resolved": "12%"}, "Young's modulus": {"bar": "missed, with an error in a change of 21% (23% among films), against a bar of 11% and 64% for predicting no change", "least_change_taken_as_resolved": "26%"}, "refractive index": {"bar": "missed, with an error in a change of 4.1% among films, against a bar of 3.5% and 19% for predicting no change", "least_change_taken_as_resolved": "7%"}, "dielectric constant κ": {"bar": "missed, with an error in a change of 37% (45% among films), against a bar of 15% and 90% for predicting no change", "least_change_taken_as_resolved": "57%"}, "Tauc gap": {"bar": "missed, with an error in a change of 23%, against a bar of 9% and 39% for predicting no change", "least_change_taken_as_resolved": "26%"}, "mean bond length": {"bar": "missed, with an error in a change of 2.7% among films, against a bar of 2% and 22% for predicting no change", "least_change_taken_as_resolved": "4%"}, "mean coordination number": {"bar": "missed, with an error in a change of 13% (15% among films), against a bar of 10% and 69% for predicting no change", "least_change_taken_as_resolved": "17%"}}}, "known_limit": "In the comparison with measurements, five of nine films with much La or Zr had a calculated κ of 1.6 to 1.8 times the measured one, though two of LaLuO₃ had a third too little. So a rise in κ that comes from adding either may not be real.", "atoms_in_the_cell": {"Hf": 3, "Mg": 9, "O": 63, "Zr": 24}, "density_g_per_cm3": 5.361, "youngs_modulus_gpa": 139.108, "mean_coordination": 6.083, "mean_bond_length_angstrom": 2.113, "formation_energy_ev_per_atom": -3.527, "static_dielectric_constant": 19.481, "refractive_index": 2.076, "tauc_gap_ev": 5.295, "bulk_modulus_gpa": 118.313, "shear_modulus_gpa": 53.337, "electronic_dielectric_constant": 4.174, "hse06_gap_between_levels_at_gamma_ev": 5.082, "failures": [], "structure_from_the_learned_potential": {"cubic_cell_side_angstrom": 10.711, "positions_angstrom": {"Hf": [[7.556, 3.328, 8.728], [8.036, 0.308, 3.856], [7.693, 2.207, 1.11]], "Mg": [[8.453, 4.048, 5.866], [1.2, 10.467, 3.425], [5.444, 9.244, 6.09], [7.843, 6.652, 6.284], [2.707, 6.736, 10.634], [10.463, 1.951, 6.081], [10.064, 0.316, 0.813], [1.925, 3.201, 0.309], [7.58, 8.705, 1.526]], "O": [[6.265, 9.889, 9.086], [9.41, 7.04, 9.758], [1.531, 5.258, 7.543], [4.639, 0.264, 6.907], [6.857, 7.671, 10.612], [9.257, 1.383, 2.313], [1.072, 1.765, 3.357], [8.962, 1.661, 10.255], [5.876, 7.099, 6.218], [7.051, 4.587, 7.228], [8.322, 9.225, 3.239], [7.191, 2.826, 4.684], [1.187, 8.823, 7.149], [0.984, 3.598, 9.256], [8.897, 7.092, 1.77], [4.749, 8.564, 4.403], [1.421, 3.047, 6.289], [6.797, 0.699, 2.136], [7.335, 7.196, 8.12], [2.136, 0.357, 5.333], [4.216, 4.154, 9.205], [9.596, 0.495, 5.124], [0.704, 9.795, 1.563], [0.544, 0.709, 7.512], [5.937, 3.073, 1.983], [0.742, 4.04, 1.6], [9.01, 4.47, 9.825], [3.192, 5.118, 0.879], [4.58, 0.2, 0.206], [3.305, 6.862, 3.106], [0.982, 1.39, 0.065], [6.604, 0.028, 5.183], [9.049, 8.01, 5.652], [2.114, 6.643, 5.574], [3.95, 5.586, 6.987], [0.15, 5.917, 3.767], [6.52, 4.96, 9.786], [9.266, 2.757, 7.619], [6.322, 2.377, 10.231], [8.958, 9.46, 0.203], [2.124, 4.216, 4.088], [5.601, 8.92, 1.651], [10.036, 3.508, 4.843], [8.04, 5.673, 4.508], [5.089, 5.057, 4.241], [3.687, 8.554, 6.812], [3.659, 2.55, 0.931], [0.263, 8.903, 4.229], [6.406, 1.956, 7.698], [6.286, 5.545, 1.571], [8.478, 3.908, 1.91], [3.089, 1.667, 8.518], [4.455, 1.677, 3.99], [9.02, 9.762, 7.762], [3.483, 9.904, 9.103], [1.083, 6.921, 1.268], [3.102, 10.594, 2.396], [3.198, 8.509, 0.628], [1.231, 6.899, 9.354], [9.785, 5.489, 6.864], [0.926, 9.589, 9.773], [4.231, 7.088, 9.271], [4.017, 2.906, 6.205]], "Zr": [[2.437, 7.23, 7.572], [9.591, 7.546, 3.756], [1.842, 5.577, 2.519], [2.318, 10.458, 0.199], [0.034, 8.223, 0.185], [2.583, 10.44, 7.253], [2.613, 2.276, 4.691], [10.619, 1.873, 9.011], [5.716, 1.809, 5.747], [3.94, 8.722, 2.647], [5.637, 5.982, 8.074], [5.014, 0.915, 8.917], [2.937, 3.651, 7.765], [4.752, 1.273, 2.001], [10.327, 3.094, 2.9], [0.803, 5.018, 5.583], [8.043, 8.766, 9.097], [4.202, 6.628, 5.082], [10.255, 9.539, 6.212], [6.75, 4.595, 3.385], [5.028, 8.769, 10.326], [4.976, 4.21, 0.437], [7.977, 5.913, 0.35], [10.518, 5.434, 8.764]]}}, "structure_relaxed_by_dft": {"cubic_cell_side_angstrom": 10.697, "positions_angstrom": {"Hf": [[7.55, 3.311, 8.721], [8.026, 0.337, 3.851], [7.694, 2.211, 1.109]], "Mg": [[8.433, 4.042, 5.859], [1.2, 10.457, 3.426], [5.442, 9.231, 6.073], [7.838, 6.651, 6.276], [2.705, 6.731, 10.624], [10.437, 1.958, 6.076], [10.052, 0.327, 0.827], [1.932, 3.207, 0.301], [7.562, 8.713, 1.53]], "O": [[6.254, 9.888, 9.072], [9.399, 7.04, 9.741], [1.522, 5.261, 7.528], [4.64, 0.264, 6.898], [6.839, 7.672, 10.605], [9.244, 1.403, 2.318], [1.06, 1.765, 3.354], [8.959, 1.666, 10.236], [5.87, 7.083, 6.216], [7.035, 4.566, 7.212], [8.33, 9.237, 3.231], [7.209, 2.779, 4.653], [1.182, 8.795, 7.15], [0.991, 3.59, 9.23], [8.874, 7.089, 1.77], [4.76, 8.53, 4.388], [1.411, 3.042, 6.277], [6.8, 0.692, 2.122], [7.334, 7.186, 8.115], [2.131, 0.344, 5.319], [4.198, 4.088, 9.207], [9.594, 0.501, 5.101], [0.708, 9.787, 1.564], [0.531, 0.69, 7.478], [5.94, 3.059, 1.983], [0.746, 4.043, 1.58], [8.994, 4.471, 9.815], [3.178, 5.105, 0.869], [4.557, 0.21, 0.192], [3.333, 6.82, 3.09], [0.985, 1.403, 0.078], [6.592, 0.02, 5.173], [9.036, 8.007, 5.645], [2.113, 6.631, 5.551], [3.943, 5.567, 6.985], [0.134, 5.893, 3.758], [6.506, 4.939, 9.773], [9.265, 2.76, 7.616], [6.32, 2.368, 10.22], [8.943, 9.464, 0.205], [2.105, 4.202, 4.07], [5.582, 8.951, 1.651], [10.013, 3.504, 4.849], [8.026, 5.662, 4.508], [5.094, 5.015, 4.264], [3.684, 8.547, 6.78], [3.654, 2.543, 0.954], [0.279, 8.883, 4.23], [6.406, 1.955, 7.686], [6.272, 5.538, 1.576], [8.477, 3.914, 1.911], [3.055, 1.634, 8.506], [4.451, 1.678, 3.987], [8.993, 9.761, 7.738], [3.486, 9.859, 9.086], [1.087, 6.941, 1.282], [3.095, 10.583, 2.393], [3.184, 8.5, 0.63], [1.233, 6.894, 9.352], [9.757, 5.485, 6.854], [0.915, 9.612, 9.747], [4.226, 7.07, 9.26], [4.005, 2.885, 6.208]], "Zr": [[2.44, 7.221, 7.567], [9.57, 7.542, 3.749], [1.831, 5.577, 2.515], [2.316, 10.462, 0.209], [0.04, 8.229, 0.176], [2.583, 10.418, 7.248], [2.601, 2.267, 4.682], [10.623, 1.846, 8.999], [5.706, 1.796, 5.741], [3.925, 8.699, 2.648], [5.647, 5.972, 8.059], [5.007, 0.924, 8.906], [2.923, 3.646, 7.754], [4.756, 1.254, 2.006], [10.316, 3.122, 2.898], [0.786, 5.01, 5.576], [8.029, 8.773, 9.087], [4.196, 6.604, 5.075], [10.255, 9.537, 6.197], [6.751, 4.578, 3.38], [5.005, 8.764, 10.305], [4.964, 4.198, 0.444], [7.958, 5.919, 0.346], [10.499, 5.429, 8.751]]}}, "run_times": ["melt and quench on the learned potential PET-MAD-S 1.6 (with VASP's single points, to correct its pressure), 6 runs (99 to 102 atoms): 5,035 to 9,952 s each on 4 vCPUs (AMD EPYC).", "r²SCAN+rVV10 relaxation in VASP, 6 runs (99 to 102 atoms): 313 to 1,169 s each on 16 vCPUs (AMD EPYC).", "r²SCAN response to a field in VASP, 4 runs (99 to 102 atoms): 1,232 to 2,165 s each on 16 vCPUs (AMD EPYC).", "r²SCAN+rVV10 force constants in VASP, 4 runs (99 to 102 atoms): 496 to 1,170 s each on 16 vCPUs (AMD EPYC, Intel Xeon).", "r²SCAN+rVV10 elastic constants in VASP, 6 runs (99 to 102 atoms): 787 to 1,152 s each on 16 vCPUs (AMD EPYC).", "HSE06 levels in VASP, 4 runs (99 to 102 atoms): 205 to 308 s each on 16 vCPUs (AMD EPYC).", "r²SCAN optical spectrum in VASP, 4 runs (99 to 102 atoms): 595 to 1,046 s each on 16 vCPUs (AMD EPYC)."]}